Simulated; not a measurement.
{"formula": "SnP4", "space_group": "P2_1/c", "property": "Seebeck coefficient against doping and temperature", "of": {"carriers": "holes"}, "method": {"name": "Boltzmann equation at a constant relaxation time, on HSE06's bands with spin–orbit coupling, as our own script fitted them to its levels and r²SCAN's", "program": "The DFT code and BoltzTraP2 26.3.1", "known_error": "In our tests on five undoped semimetals at 300 K, it had the wrong sign in two, and missed the measured coefficients by 8 to 79 μV/K, while it gave another, Fe₂VAl, a false gap of about 1 eV. In later tests with the DFT code on ScAs and WSi₂, whose bands overlap by over 1 eV, it had the right signs, and missed their small coefficients by up to 7 μV/K. Our only test on a doped crystal whose bands overlap by over 0.1 eV in r²SCAN was Cu₃SbSe₄, which is really a semiconductor, and there it missed measured coefficients by up to 370 μV/K."}, "notes": ["BoltzTraP2 interpolated the bands from 833 k-points that symmetry leaves distinct, and misses further points near the edges by about 6 meV.", "Each mass is that of one parabolic band with as many holes and the same conductivity or Seebeck coefficient. Those are of the holes alone, and count the undoped crystal's own among them.", "The values without an axis are for grains of all orientations side by side. In so low a symmetry the axes are the conductivity's principal ones, which are found anew at each doping and temperature.", "While one sign of carrier conducts, the coefficient depends on how the relaxation time changes with energy, and not on its length. The second set of values has scattering in proportion to the density of states, which in doped crystals missed measurements by more, nearly always falling short, and sometimes had the wrong sign. Among undoped semimetals it had the measured sign in CoSi, NbP, NbAs, TaAs and ScAs, but on r²SCAN's bands not in Fe₂VAl.", "Doping only moves the Fermi level in the static crystal's bands, which is crude at 10²¹ per cm³. Phonon drag and polarons are left out, and whether the crystal can be so doped or so heated isn't calculated."], "caution": "Some of these results are doubtful; see the notes after them.", "values": {"net_doping_per_cm3": [1e+18, 1e+19, 1e+20, 1e+21], "seebeck_coefficient_microvolt_per_K": {"300 K": [-36, -33, -2, 26], "600 K": [-26, -24, 1, 47], "900 K": [-12, -10, 9, 64]}, "seebeck_coefficient_with_scattering_by_density_of_states_microvolt_per_K": {"300 K": [85, 85, 66, 5], "600 K": [71, 70, 59, 10], "900 K": [62, 62, 55, 17]}, "seebeck_coefficient_by_axis_microvolt_per_K": {"best conducting": {"300 K": [-23, -21, 6, 28], "600 K": [-10, -7, 15, 51], "900 K": [8, 9, 26, 68]}, "second": {"300 K": [-43, -40, -5, 17], "600 K": [-31, -29, -3, 34], "900 K": [-15, -14, 3, 50]}, "third": {"300 K": [-60, -58, -26, 32], "600 K": [-69, -66, -36, 56], "900 K": [-64, -62, -38, 73]}}, "conductivity_over_relaxation_time_1e18_per_ohm_m_s": {"300 K": [20, 19, 18, 74], "600 K": [25, 25, 25, 74], "900 K": [33, 33, 34, 74]}, "conductivity_over_relaxation_time_by_axis_1e18_per_ohm_m_s": {"best conducting": {"300 K": [30, 30, 30, 130], "600 K": [39, 39, 40, 130], "900 K": [52, 52, 53, 130]}, "second": {"300 K": [18, 18, 17, 60], "600 K": [24, 24, 24, 59], "900 K": [31, 31, 31, 58]}, "third": {"300 K": [10, 10, 8.8, 32], "600 K": [13, 13, 12, 32], "900 K": [17, 17, 17, 33]}}, "undoped_seebeck_coefficient_microvolt_per_K": {"300 K": -36, "600 K": -27, "900 K": -12}, "undoped_seebeck_coefficient_with_scattering_by_density_of_states_microvolt_per_K": {"300 K": 85, "600 K": 71, "900 K": 62}, "undoped_seebeck_coefficient_by_axis_microvolt_per_K": {"best conducting": {"300 K": -24, "600 K": -10, "900 K": 7}, "second": {"300 K": -43, "600 K": -31, "900 K": -15}, "third": {"300 K": -61, "600 K": -69, "900 K": -64}}, "undoped_conductivity_over_relaxation_time_1e18_per_ohm_m_s": {"300 K": 20, "600 K": 25, "900 K": 33}, "undoped_conductivity_over_relaxation_time_by_axis_1e18_per_ohm_m_s": {"best conducting": {"300 K": 30, "600 K": 39, "900 K": 52}, "second": {"300 K": 18, "600 K": 24, "900 K": 31}, "third": {"300 K": 10, "600 K": 13, "900 K": 17}}, "undoped_carriers_of_each_sign_per_cm3": {"300 K": 1.1e+20, "600 K": 1.7e+20, "900 K": 2.5e+20}, "fermi_level_below_the_valence_band_top_eV": {"300 K": [0.21, 0.21, 0.24, 0.61], "600 K": [0.25, 0.25, 0.28, 0.6], "900 K": [0.29, 0.29, 0.31, 0.59]}, "conductivity_mass_in_electron_masses": {"300 K": [0.25, 0.25, 0.26, 0.38], "600 K": [0.28, 0.28, 0.29, 0.38], "900 K": [0.31, 0.31, 0.31, 0.39]}, "seebeck_mass_in_electron_masses": {"300 K": [0.41, 0.41, 0.43, 0.85], "600 K": [0.46, 0.46, 0.48, 0.8], "900 K": [0.52, 0.53, 0.54, 0.76]}, "highest_power_factor_over_relaxation_time_1e10_W_per_m_K2_s": {"300 K": 4.9, "600 K": 17, "900 K": 30}, "doping_at_that_power_factor_per_cm3": {"300 K": 1e+21, "600 K": 1e+21, "900 K": 1e+21}, "seebeck_coefficient_at_that_power_factor_microvolt_per_K": {"300 K": 26, "600 K": 47, "900 K": 64}, "overlap_of_these_bands_eV": 0.24}, "structure": {"cell": {"a": 5.835, "b": 4.794, "c": 8.042, "beta": 96.37}, "sites": [["Sn", "2a", 0, 0, 0], ["P", "4e", 0.2812, 0.2132, 0.7564], ["P", "4e", 0.4082, 0.6121, 0.0995]], "relaxed_in": "r²SCAN", "starting_structure": "a calculated one from the Alexandria database"}, "ground_state": {"method": "r²SCAN", "program": "dft", "energy_above_hull_meV_per_atom": 105, "magnetic_order": "none"}, "notes_on_the_results": {"notes": ["The bands are r²SCAN's, corrected by a fit to HSE06's own levels at 98 k-points. Near the edges the fit misses a point that is left out of it by about 24 meV, on average.", "The bands have an overlap of 0.24 eV, against an overlap of 0.33 eV in r²SCAN with spin–orbit coupling. A narrow gap or an overlap can change much with the method, and these results with it.", "Within 0.3 eV of their top, the valence bands have maxima at a point near k = (0.32, 0, 0.35) (2 valleys). Here k is in the reciprocal axes of the conventional cell. Near the valence band's top the fit misses one of HSE06's own levels by 56 meV, so a valley there may be only the fit's, and the holes' masses and coefficients may be well off. Near the conduction band's bottom the fit misses one of HSE06's own levels by 111 meV. Valleys with a barrier of under 15 meV between them count as one.", "If the real crystal has a gap, even HSE06 may leave it too narrow or closed, since the structure was relaxed without one, which can move the bonds that set it.", "The undoped crystal's own electrons and holes change the coefficient by 10 μV/K or more up to 10²⁰ per cm³ at 300 K, up to 10²⁰ at 600 K and up to 10²⁰ at 900 K, and the second set's often at heavier doping and lower temperature too. Those values, of which some even have their sign reversed, hang on the overlap, and on giving electrons and holes the same relaxation time.", "The undoped values hang on the overlap, and the coefficient above all on the assumption that electrons and holes have the same relaxation time. At 300, 600 and 900 K the two sets disagree even in its sign, so the bands alone don't settle it.", "The highest power factor is sought among the dopings of 10¹⁷ to 10²¹ per cm³ that give the coefficient the carriers' own sign, and leave the Fermi level within 0.5 eV of the overlap. At 300, 600 and 900 K it is still rising at one of those limits. At 300, 600 and 900 K its coefficient is under 100 μV/K in size, so the carriers' own conduction of heat would leave a poor thermoelectric."]}, "run_times": {"this_property": ["r²SCAN+SOC single point with band energies, 11 runs (10 atoms, 240 k-points): from 17 s (bands at 11 k-points) to 42 s (bands at 133 k-points) on 16 vCPUs (Intel Xeon), summing to 5.9 min.", "Gaussian-process model of a hybrid's correction to the bands, 5 runs: 2 to 4 s each on 4 vCPUs (AMD EPYC), summing to 15 s.", "HSE06+SOC single point with band energies, 4 runs (10 atoms, 24 k-points, light settings): from 1.8 min (bands at 20 k-points) to 3.2 min (bands at 27 k-points) on 16 vCPUs (Intel Xeon), summing to 9.6 min.", "BoltzTraP2, band interpolation and Boltzmann transport (10 atoms, 8 bands, 833 irreducible k-points): 27 s on 4 vCPUs (AMD EPYC).", "BoltzTraP2, band interpolation and search for valleys (10 atoms, 8 bands, 833 irreducible k-points): 24 s on 4 vCPUs (AMD EPYC).", "Together these used 4.2 vCPU-hours."]}}